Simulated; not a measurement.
{"formula": "Hf2NiP2", "space_group": "P6_3/mmc", "property": "optical response and colour of a metal", "method": {"name": "r²SCAN", "program": "dft", "known_error": "In our tests on 21 metals, its reflectance near 633 nm missed the measured one by 4 percentage points in the median, but by 19 to 28 in copper, TiN and AuAl₂, and in an earlier test by 38 in VN."}, "notes": ["The spectrum is that of independent particles, without local fields or spin–orbit coupling. The free electrons' damping isn't calculated, but taken as 0.1 eV. The transitions between bands are smeared by 0.1 eV, and their lifetimes, which would smooth peaks and dips, are left out.", "A reflectance is a flat surface's at normal incidence, and the colour is that of its mirror reflection in daylight. They and ε are means over polarisations. The film is free-standing and has that mean ε, and the sunlight is AM1.5G. The sphere is far smaller than the wavelength, and a value for a range is a mean over photon energy. The dip is the lowest clear local minimum from 390 to 750 nm, and its place is only rough.", "The lowest plasmon is taken as the first energy at which ε₁ rises through zero with an ε₂ under 2, or under 5 if that zero is sharp. The strongest peak of energy loss can lie far higher. Over 8 eV ε₁ often grazes zero, so the plasmon can be many eV wide, and another zero could have counted. Its energy hasn't been tested against measurement."], "structure": {"cell": {"a": 3.728, "c": 12.908}, "sites": [["Hf", "4f", "1/3", "2/3", 0.61], ["Ni", "2b", 0, 0, 0.25], ["P", "2a", 0, 0, 0], ["P", "2c", "1/3", "2/3", 0.25]], "relaxed_in": "r²SCAN", "starting_structure": "a calculated one from the Alexandria database"}, "values": {"unscreened_plasma_energy_of_free_electrons_eV": 2.61, "least_unscreened_plasma_energy_over_polarisations_eV": 2.48, "polarisation_of_plasmon_and_onset": "none, as they are those of the mean ε", "lowest_plasmon_eV": 19.78, "interband_onset_eV": null, "reflectance_percent": {"450 nm": 52, "550 nm": 53, "633 nm": 51, "650 nm": 52}, "permittivity_at_633_nm": {"ε1": 4.3, "ε2": 20}, "dip_in_reflectance": {"wavelength_nm": 400, "reflectance_percent": 41}, "interband_ε2": {"0.5 eV": 37, "0.75 eV": 43, "1 eV": 38, "1.25 eV": 31, "1.5 eV": 26, "2 eV": 20, "3 eV": 12, "5 eV": 8.6}, "colour_CIELAB": {"L*": 78, "a*": -4, "b*": 1, "C*": 4}, "sunlight_absorbed_by_an_opaque_piece_percent": 45, "daylight_through_a_10_nm_film_percent": 21, "width_of_hyperbolic_range_eV": 0.0, "absorption_of_a_small_sphere_in_water_um2_per_um3": {"400 to 700 nm": 14, "700 to 1350 nm": 4.5}, "mean_interband_ε2_from_800_to_2500_nm": 36}, "ground_state": {"method": "r²SCAN", "program": "dft", "energy_above_hull_meV_per_atom": 0, "magnetic_order": "none"}, "notes_on_the_results": {"notes": ["The free electrons' plasma energy is 2.61 eV (2.7 across c and 2.5 along c). The mean ε₁ first rises through zero at 0.35 eV, but with an ε₂ of 47 that is too damped to count as a plasmon. The lowest zero that is sharp, or has little loss, is the plasmon at 19.78 eV.", "Up to 8 eV, the mean ε₂ of the transitions between bands has a local peak of 43 at 0.7 eV. It is already over 1 at 0.3 eV, the lowest energy that is looked at, so no onset is given. A clear window, in which it stays under 1 just above the plasmon, is looked for only where the plasmon lies under 5 eV.", "At 633 nm, depending on the polarisation, it reflects 48% across c and 57% along c, a contrast of 9 points.", "Between 0.5 and 5 eV, a small sphere of it in water absorbs with its most prominent peak at 2.92 eV, where its cross-section for each volume is 26 μm² per μm³ and ε is −2.3 + 7.6i for the polarisation that absorbs most. By 5 eV that cross-section has risen further, to 44. The sphere's plasmon needs ε₁ near −3.5 and a small ε₂.", "From 6.16 eV to 7.42 eV, ε₁ is negative for one polarisation and positive for another, and that is the widest of several such stretches. But to count as hyperbolic it has to be larger in size than ε₂ in both, and no such range is 0.05 eV wide. Within that stretch it comes nearest at 7.24 eV, where ε is 1.1 + 9.2i across c and −1.3 + 6.6i along c."]}, "run_times": {"this_property": ["r²SCAN single point with independent-particle optics (10 atoms, 576 k-points, 159 bands, k·p interpolation between the k-points): 2.2 min on 4 vCPUs (AMD EPYC)."]}}